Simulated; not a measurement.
{"formula": "Ag2Pb2NpO6", "space_group": "C2/m", "property": "magnetic ordering temperature, exchange couplings and magnons", "method": {"name": "r²SCAN+U (U = 1 eV on Np) fit to collinear orders' energies, with a classical Monte Carlo", "program": "The DFT code and UppASD 6.0.2", "known_error": "Our tests had too few crystals with such spins to give its error."}, "notes": ["These values belong to the calculated collinear order, which may well not be the real one, and another order would have others.", "The couplings are from the energies of collinear orders, with the relaxed crystal held. 10 runs were made, in cells of up to 22 atoms. The k-meshes have 24 to 32 points.", "The Curie–Weiss temperature is much rougher than an ordering temperature, and can have the wrong sign where couplings compete.", "With the same couplings, quantum spins S would have mean-field and Curie–Weiss temperatures (S + 1)/S times as large as these classical ones.", "With a U the couplings and magnons may still be too strong. Classical spins order too low, which can hide that in the temperature.", "The remaining notes are on the crystal's structure and ground state.", "The ground state's moments on neptunium are the spins alone, without the orbital moments that spin–orbit coupling brings. The real moments on neptunium, and their order, may be quite different, or they may vanish.", "With spin–orbit coupling a gap in r²SCAN+U is usually too narrow, so it needn't be nearer the real one than the gap without.", "r²SCAN+U can choose the wrong magnetic order, or give one to a crystal that really has none."], "caution": "Some of these results are doubtful; see the notes after them.", "values": {"curie_temperature_K": null}, "structure": {"cell": {"a": 6.674, "b": 10.747, "c": 6.41, "beta": 105.33}, "sites": [["Ag", "4g", 0, 0.1537, 0], ["Pb", "4h", 0, 0.3286, 0.5], ["Np", "2c", 0, 0, 0.5], ["O", "4i", 0.2597, 0, 0.6897], ["O", "8j", 0.1092, 0.1588, 0.3315]], "relaxed_in": "r²SCAN+U (U = 1 eV on Np)", "starting_structure": "a calculated one from the Alexandria database"}, "ground_state": {"method": "r²SCAN+U", "program": "dft", "energy_above_hull_meV_per_atom": 79, "magnetic_order": "ferromagnetic", "kind_of_order_is_decided_in_this_method": false}, "notes_on_the_results": {"notes": ["Because of the f moments of Np, none of the figures below is given as a value.", "They are fitted to E = −Σ J e·e over pairs of unit vectors, so a positive J favours parallel spins. There are 5 couplings, out to 8.4 Å, which take in those of longer bonds. They have as many terms as there are energies, so nothing tests the fit. The spins are Np 1.0 μB, by the orders' net moments. Spin–orbit coupling is left out, and the functional describes the f moments of Np badly, so what follows may be far from the truth. One of the orders lies 0.11 meV per spin below the calculated order.", "The chief couplings in meV, each with the first atom's number of such neighbours: Np–Np +0.04 (4 at 6.33 Å), −0.05 (2 at 6.41 Å), 0.00 (2 at 6.67 Å), 0.00 (2 at 7.94 Å), 0.00 (4 at 8.35 Å).", "All of one atom's couplings add up to: Np +0.04 meV.", "Cooled in UppASD, the model ends in another collinear order, 0.11 meV per spin below this order. That gain is 83.8% of the cooled state's energy. In that state the Np–Np pairs at 6.41 Å that are parallel in this order have a mean cosine of −1.00, and the Np–Np pairs at 7.94 Å that are parallel in this order have a mean cosine of −1.00.", "In a classical Monte Carlo (UppASD) the cooled state orders at 0.77 K, against 1.0 K in mean field. That state isn't the collinear order that was calculated. The Curie–Weiss temperature is +0.17 K for these classical spins.", "The remaining notes are on the crystal's structure and ground state.", "The magnetic order is undecided, since the lowest states are too close to rank with confidence.", "The gap depends on the order: in r²SCAN+U and on the same k-points, another state, with opposed spins and no net moment, has a gap that is 0.11 eV wider."]}, "run_times": {"this_property": ["r²SCAN+U single point, 8 runs (22 atoms, spin-polarised): from 17 s (30 k-points) to 46 s (24 k-points) on 16 vCPUs (Intel Xeon), summing to 3.9 min.", "r²SCAN+U single point, 2 runs (22 atoms, 24 k-points, spin-polarised): 52 to 78 s each on 4 vCPUs (Intel Xeon).", "UppASD, classical Heisenberg Monte Carlo temperature scan with the model's ground state (1 spin and 7 couplings per cell, supercells of some thousands of spins): 35 s on 16 vCPUs (AMD EPYC).", "Together these used 80 vCPU-minutes."]}}